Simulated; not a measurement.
{"formula": "Zn2V3O8", "space_group": "P1", "property": "surface energy and band edges", "of": {"face": "(1 1 0)", "terminations": ["half a plane of Zn, with 2 O at 0.80 Å, V at 0.97 Å, 2 O at 1.17 Å, Zn at 1.97 Å and V2O3 at 2.99 Å beneath it as cut", "half a plane of Zn, with O at 0.98 Å beneath it as cut"]}, "method": {"name": "r²SCAN+U (U = 1 eV on V) on a slab", "program": "dft", "known_error": "We haven't tested such a face's values against measurement."}, "notes": ["Those differ slightly, which adds to the error of any difference between the runs, and can by itself fail a check.", "The slab was started in the crystal's magnetic order, and no other was tried at the face.", "The moments are sizes, for each element's outermost atoms, however deep those lie. Each is within a sphere whose radius is about 0.4 of its atom's shortest bond, so a change in that bond at the face changes the value by that alone.", "The cut leaves half of one plane on each side, and a face that ends in a whole plane can have very different values.", "The cut breaks 8.8 V–O (1.91 to 2.07 Å) and 5.8 Zn–O (1.92 to 1.99 Å) bonds per nm², for the two new faces together.", "The slab's two sides differ, so its energy and stress are their means, and any pair of numbers is in the order of the terminations.", "The slab is bare and stoichiometric. A learned potential (PET-OMat) chose its cut and starting positions, from which r²SCAN+U relaxed it, with its middle held. A reconstruction may have been missed.", "The remaining notes are on the crystal's structure and ground state.", "r²SCAN+U can choose the wrong magnetic order, or give one to a crystal that really has none.", "A U can give moments to a compound with one d electron that really has none, as it does the metal SrVO₃, and VO₂, whose ions really pair.", "With a U, an order of the d orbitals can distort a crystal far more than it really does."], "caution": "Some of these results are doubtful; see the notes after them.", "structure": {"cell": {"a": 4.987, "b": 5.876, "c": 5.894, "alpha": 60.18, "beta": 89.2, "gamma": 72.54}, "sites": [["Zn", "1a", 0, 0, 0], ["Zn", "1a", 0.2793, 0.2439, 0.3809], ["V", "1a", 0.1148, 0.644, 0.677], ["V", "1a", 0.6235, 0.6022, 0.9562], ["V", "1a", 0.6321, 0.6177, 0.4164], ["O", "1a", 0.392, 0.4197, 0.5555], ["O", "1a", 0.3928, 0.8435, 0.5782], ["O", "1a", 0.3993, 0.4041, 0.0271], ["O", "1a", 0.42, 0.8452, 0.0694], ["O", "1a", 0.8636, 0.4021, 0.2879], ["O", "1a", 0.8798, 0.8292, 0.3446], ["O", "1a", 0.8825, 0.4028, 0.7869], ["O", "1a", 0.8982, 0.8279, 0.8132]], "relaxed_in": "r²SCAN+U (U = 1 eV on V)", "starting_structure": "a calculated one from the Alexandria database", "slab": {"atoms": 130, "thickness_A": 20.6, "surface_cell": {"a": 6.47, "b": 10.65, "gamma": 96.8}}}, "values": {"mean_surface_energy_J_per_m2": 0.97, "ionisation_energy_eV": null, "electron_affinity_eV": null, "mean_tensile_surface_stress_averaged_over_directions_N_per_m": 0.0, "outer_atoms_move_out_from_slab_middle_A": [{"Zn": -0.9}, {"Zn": -1.7}], "moment_within_spheres_of_topmost_atoms_μB": [{"V": {"least": 0, "greatest": 0.72}}, {"V": 0.76}], "their_moment_within_spheres_in_the_crystal_μB": [{"V": 0.76}, {"V": 0.76}]}, "ground_state": {"method": "r²SCAN+U", "program": "dft", "energy_above_hull_meV_per_atom": 30, "magnetic_order": "ferrimagnetic"}, "notes_on_the_results": {"notes": ["Once relaxed, the slab seems to have an electric field inside, which tilts its levels from one face to the other. So its levels are unreliable, and aren't given as values.", "Relaxing forms new Zn–O bonds of 1.94 Å in place of severed ones.", "It moves Zn atoms by up to 1.7 Å, so the values are of a face that has rearranged, and may no longer end as it was cut.", "The surface stress isn't converged with thickness: a thinner slab gives 0.6 N/m.", "In the slab's middle, the orbitals that have a U started from the crystal's own filling. Near its faces they went on from a thinner slab's, which had started from that too. The free atoms were slightly shaken. Some or all of the outer V ions ended in another filling than the crystal's. The outer ions' other fillings weren't searched, and one may lie lower.", "Another cut of this face gives 0.94 J/m², as the mean of its two sides.", "The remaining notes are on the crystal's structure and ground state.", "The crystal's relaxation began in space group C2/m with 13 atoms in the primitive cell, and didn't keep that symmetry.", "Against the structure on which the magnetic orders were first compared, the lowest one's relaxation strains the crystal by up to 1.6% and shifts atoms by up to 0.14 Å."]}, "run_times": {"this_property": ["The learned potential PET-OMat, first guess at the structure, which DFT may not use (26 atoms): 14 s on 4 vCPUs (AMD EPYC).", "The learned potential PET-OMat, screening and relaxations of candidate slabs, 7 runs: from 7 s (at most 96 atoms) to 4.7 min (at most 96 atoms, 7 faces) on 16 vCPUs, summing to 17 min.", "r²SCAN+U single point, 17 runs (spin-polarised): from 22 s (26 atoms, 48 k-points) to 24 min (156 atoms, 6 k-points, cell with vacuum) on 16 vCPUs (AMD EPYC), summing to 72 min.", "r²SCAN+U single point, 5 runs (spin-polarised, cell with vacuum): from 7.2 min (130 atoms, 8 k-points) to 2.8 h (156 atoms, 42 k-points) on 32 vCPUs, summing to 6.9 h.", "r²SCAN+U relaxation in a fixed cell, 7 runs (spin-polarised): from 59 s (26 atoms, 48 k-points, 7 steps) to 14 min (130 atoms, 12 k-points, cell with vacuum, 8 steps) on 16 vCPUs (AMD EPYC), summing to 51 min.", "r²SCAN+U single point, 3 runs (spin-polarised, cell with vacuum): from 24 min (130 atoms, 8 k-points) to 96 min (156 atoms, 6 k-points) on 32 vCPUs (AMD EPYC), summing to 2.4 h.", "r²SCAN+U single point, out of memory (156 atoms, 40 k-points, spin-polarised, cell with vacuum): 2.1 min on 32 vCPUs (Intel Xeon).", "r²SCAN+U relaxation in a fixed cell, with its SCF unconverged (78 atoms, 6 k-points, spin-polarised, cell with vacuum): 14 min on 16 vCPUs (AMD EPYC).", "r²SCAN+U relaxation in a fixed cell (78 atoms, 6 k-points, spin-polarised, cell with vacuum, 22 steps): 2.7 h on 32 vCPUs (AMD EPYC).", "r²SCAN+U single point with band energies, 2 runs (130 atoms, 15 k-points, bands at 17 k-points, spin-polarised, cell with vacuum): 10 to 11 min each on 16 vCPUs (AMD EPYC).", "r²SCAN+U single point with band energies (13 atoms, 64 k-points, bands at 1 k-point, spin-polarised): 34 s on 4 vCPUs (AMD EPYC).", "HSE06 single point with band energies (13 atoms, 64 k-points, bands at 5 k-points, spin-polarised): 87 s on 16 vCPUs (AMD EPYC).", "HSE06 single point, 2 runs (78 atoms, 6 k-points, spin-polarised, cell with vacuum): 79 min to 1.8 h each on 32 vCPUs (AMD EPYC).", "Together these used 533 vCPU-hours.", "These runs were for 6 cuts of its faces together."]}}